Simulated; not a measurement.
{"property": "binding of a point defect to a dislocation", "host": "CdTe", "host_structure": "zinc-blende", "dislocation": "Frank partial of interstitial type", "burgers_vector": "1/3⟨111⟩, 3.79 Å long", "line": "⟨110⟩", "fault_plane": "{111}", "core": "Cd core", "form": "a bonding that the learned potential proposed", "defect": "Ag in place of Cd", "series": ["Substitutes for Cd, and its vacancy, at the Frank partial of interstitial type (Cd core) in CdTe, by defect", "Ag in place of Cd at the dislocations of CdTe, by dislocation"], "definition": "The defect's energy in the perfect crystal less that at its best place found at the core, each over the same cell without it, so that a positive value means attraction. The defect is defined by the atoms added and removed, and may take any shape. The main value has the Fermi level 65% of the way up each method's own gap, which is about as near to the middle as the clean cores stay neutral in HSE06, and on each side the charge that HSE06 makes stable there, among those found. The cores' own bands keep their filling.", "cell": "A periodic cell of 624 atoms, 18.5 Å long along the line, has two straight dislocations of opposite sign, joined by a ribbon of extrinsic stacking fault. Each lies 24 Å from the nearest other, and the cell was strained to cancel its mean stress, except along the line. The two cores are chemically unlike, and can carry opposite charges, which shifts each one's electrostatic potential. One dislocation takes the defect.", "method": "Plane-wave PAW DFT in our DFT code, at 0 K, with no vibrations or spin–orbit coupling. Every run has a cutoff of 330 eV (the middle of its fade, and below the program's default for many elements), with our DFT code's larger frozen core for Cd and Te, and Gaussian smearing of 0.01 eV. r²SCAN relaxed the structures, at its own lattice. The values in HSE06 and a dielectric-dependent r²SCAN hybrid (13.3% exact exchange, which is 1/ε∞ in r²SCAN) are single points on those. Each supercell's energy follows our DFT code's search for lower electronic states, magnetic ones included. The reference is a perfect supercell of 576 atoms with the same length along the line. Forces are under 0.02 eV/Å, at the k-point (¼, ¼, ¼). Charged cells have Kumagai and Oba's correction, with r²SCAN's static permittivity (a mean of 10.7), and the two cells are aligned by the potential at the atoms farthest from the cores. A charge counts only where our own test finds its carriers bound to the defect, and not spread through the cell or along a core. A carrier that only a hybrid's own relaxation would trap is missed.", "search": "At the core the learned potential PET-MAD made 64 relaxations, from unlike sites and from random leaps. At each charge of the main search another learned potential relaxed 44 starts. DFT relaxed 36 structures: the lowest of those and some sites picked for their strain or bonding, and at other charges its own lowest and some with a bond opened. The perfect crystal was searched likewise, with 5 in DFT.", "known_errors": "This kind of calculation missed its small check against measurements. In Si, r²SCAN binds neutral O 44% and neutral B 90% more strongly than measured, and neutral Au 53% more weakly, though measurements average over sites. A weaker check of sites, mostly against images of nitride alloys, passed with 9 of 10: in eight cases in GaN, AlN and diamond (four from one experiment) r²SCAN puts the solute on the observed side of the core, as its size alone would, and in GaN it picks the dislocation that gathers more Al, but not the one that gathers more Mg. Binding energies in other hosts, and the charge levels, are unchecked. In 15 repeats, a cell with 1.8 times the atoms changed r²SCAN's binding by 0.025 eV (3%) on average, and by up to 0.08 eV (20%) for a charged dopant in GaAs. In 5, a longer line changed it by 0.016 eV (1%) on average. In 29 random cases, two searches from different seeds, one twice as wide and neither with exchanges of atoms, gave main values within 0.05 eV in 25. For a vacancy and an interstitial in SiC they differed by 0.6 and 0.7 eV (19 and 66%). In 6 cases the energy at some charge differed by over 0.1 eV, so the other charges and the levels are less sure. On 67 bindings in 14 semiconductors, r²SCAN in VASP differed by 0.024 eV (2%) on average, and at most by 0.18 eV (43%), for Cu in InP. That leaves out five in which VASP ended in another spin state, and those in which it gave no value. In 58 tests of r²SCAN, PBEsol and RPBE on small cells, these settings gave forces within 0.5% of those at 600 eV with the default cores.", "doubts": ["A charged defect's binding here includes the electrostatic potential of a charged line, which depends on the distance to the other core, and in a real crystal on its screening."], "charge": {"at_the_core": 1, "in_the_perfect_crystal": -1}, "binding_energy_eV": {"r²SCAN": 0.83, "HSE06": 0.92, "dielectric-dependent r²SCAN hybrid": 0.73}, "agreement": "All find attraction. They span 0.19 eV, or 23% of their mean size.", "by_charge": {"+3": {"r²SCAN at the core": "3 Te + 1 Cd at 2.72–3.19 Å, 0.0 μB, but not stable while the clean core is neutral, so the core itself may hold these carriers", "r²SCAN in the perfect crystal": "not calculated"}, "+2": {"r²SCAN at the core": "3 Te + 1 Cd at 2.79–3.29 Å, 1.0 μB, but not stable while the clean core is neutral, so the core itself may hold these carriers", "r²SCAN in the perfect crystal": "not calculated"}, "+1": {"r²SCAN at the core": "3 Cd + 3 Te at 2.71–2.99 Å, 0.0 μB", "r²SCAN in the perfect crystal": "leaves holes in a band"}, "0": {"r²SCAN at the core": "3 Cd + 3 Te at 2.72–3.04 Å, 1.0 μB", "r²SCAN in the perfect crystal": "4 Te at 2.78–2.79 Å, 1.0 μB", "binding_eV": {"r²SCAN": 1.03}}, "−1": {"r²SCAN at the core": "4 Te + 1 Cd at 2.87–3.08 Å, 0.0 μB", "r²SCAN in the perfect crystal": "4 Te at 2.79 Å, 0.0 μB", "binding_eV": {"r²SCAN": 0.36, "HSE06": 0.38}}}, "charge_levels": {"about": "Transitions between the charges that count, in eV above the perfect crystal's valence edge, so with no shallow, hydrogen-like ones. HSE06 has only the charges that r²SCAN makes stable, or nearly so, in or near its gap, at the core or in the crystal. The core's are given only within the window in which the clean core stays neutral, as judged by the clean array's bands and by opening or forming a bond to trap two carriers, with like trials of one.", "r²SCAN": {"crystal's_gap": 1.17, "in_the_perfect_crystal": {"0/−1": 0.12}, "window": [0.67, 1.15], "at_the_core": {"+1/−1": 1.0}, "binding_eV_with_the_Fermi_level_at_the_window's_ends": [1.02, 0.36]}, "HSE06": {"crystal's_gap": 1.52, "in_the_perfect_crystal": {"0/−1": 0.14}, "window": [0.93, 1.49], "at_the_core": {"+1/−1": 1.26}, "binding_eV_with_the_Fermi_level_at_the_window's_ends": [1.04, 0.38]}}, "by_place": {"about": "r²SCAN's binding at each unlike place that it relaxed, with the charge −1 there and in the perfect crystal. It leaves out 3 where the defect didn't hold that charge or the other dislocation changed, which may be lower.", "columns": ["x from the core's middle (Å)", "y", "the clean site's volume (% over the crystal's)", "nearest atoms", "binding (eV)"], "rows": [[-3.0, -0.5, 1.8, "4 Te + 1 Cd at 2.87–3.08 Å", 0.36], [0.0, -1.1, -5.1, "3 Cd + 2 Te at 2.68–3.16 Å", 0.28], [-1.7, -4.5, 5.4, "4 Te at 2.83–2.88 Å", 0.14], [-11.4, -11.7, 0.2, "4 Te at 2.79 Å", 0.01, "between the dislocations"], [3.7, -2.2, -6.7, "4 Te at 2.74–2.80 Å", -0.29]]}, "structures_in_r²SCAN": {"about": "Of the main states. Atoms are given in Å from the guest, with z along the line, and at the core y normal to {111}. The crystal's nearest neighbours are 2.84 Å apart. A Löwdin charge depends on its basis, and suits only a comparison of the two places.", "clean_core": {"period_ang": 4.64, "in_9.27_ang_of_line": {"rings_of_3_4_5_or_7_atoms": {"5": 2, "7": 4}, "atoms_without_their_four_usual_neighbours": {"Cd bonded to 1 Cd and 2 Te": 4}}, "shortest_and_longest_bonds_ang": {"Cd–Te": [2.79, 2.97], "Cd–Cd": [2.66, 2.66]}, "least_and_greatest_bond_angle_deg": [76, 154]}, "at_the_core": {"ang_from_the_core's_middle": 1.0, "side": "level with its middle", "clean_site's_Voronoi_volume_percent_over_the_crystal's": -5.1, "clean_site's_neighbours": {"Cd": 1, "Te": 2}, "electron's_potential_energy_at_the_clean_site_over_the_far_atoms'_eV": 0.15, "nearest_atoms": "3 Cd + 3 Te at 2.71–2.99 Å", "ang_off_its_site": 0.89, "host_atoms_that_moved_over_0.3_bonds": 2, "Lowdin_charge_e": 0.34, "moment_added_to_the_cell_muB": 0.0, "charge_correction_eV": 0.05, "atoms": ["Ag 0.00 0.00 0.00", "Cd 1.18 2.01 -1.38", "Cd 1.16 2.03 1.49", "Te -1.66 -0.81 2.24", "Te 2.27 -1.81 -0.17", "Cd -2.88 0.77 0.02", "Te -1.49 -0.67 -2.50", "Cd 0.48 0.12 3.97", "Cd 3.91 -1.27 2.04", "Cd -1.61 -3.65 -2.40", "Te 3.87 1.54 2.16", "Cd -1.62 -3.81 2.23", "Te -2.98 3.64 -0.13", "Cd 3.94 -1.21 -2.31", "Te 3.75 1.56 -2.51", "Cd 0.20 -1.01 -4.80", "Te -0.45 -4.94 -0.12"]}, "in_the_perfect_crystal": {"nearest_atoms": "4 Te at 2.79 Å", "ang_off_its_site": 0.0, "host_atoms_that_moved_over_0.3_bonds": 0, "Lowdin_charge_e": 0.54, "moment_added_to_the_cell_muB": 0.0, "charge_correction_eV": 0.06, "atoms": ["Ag 0.00 0.00 0.00", "Te 0.00 2.79 0.00", "Te -2.63 -0.93 0.00", "Te 1.32 -0.93 -2.28", "Te 1.32 -0.93 2.28", "Cd -3.99 -0.03 2.27", "Cd -1.31 3.77 2.27", "Cd -3.99 -0.03 -2.27", "Cd 2.62 3.77 0.00", "Cd -1.31 3.77 -2.27", "Cd -2.68 -3.73 0.00", "Cd 0.04 -0.03 -4.59", "Cd 0.04 -0.03 4.60", "Cd 3.96 -0.03 -2.33", "Cd 3.96 -0.03 2.33", "Cd 1.35 -3.73 -2.33", "Cd 1.35 -3.73 2.33"]}}, "run_times": ["r²SCAN relaxation of the host alone in the dipole's cell, with a search for lower electronic states, in our DFT code (624 atoms): 90 s on one H100.", "a search of a defect's sites and shapes, with the learned potential PET-MAD, 2 runs (576 to 624 atoms): 187 to 349 s each on 16 vCPUs (AMD EPYC, AMD EPYC 9755).", "r²SCAN relaxation of the defect in the dipole's cell, with a search for lower electronic states, in our DFT code, 36 runs (624 atoms): 111 to 934 s each on one H100.", "relaxations with a learned potential, and not DFT, 8 runs (576 to 624 atoms): 5 to 18 s each on one shared H100.", "r²SCAN relaxation of the host after the guest has left, in the dipole's cell, with a search for lower electronic states, in our DFT code, 10 runs (624 atoms): 96 to 556 s each on one H100.", "HSE06 single point of the defect in the dipole's cell, with a search for lower electronic states, in our DFT code, 4 runs (624 atoms): 213 to 230 s each on one H100.", "HSE06 single point of the host alone in the dipole's cell, with a search for lower electronic states, in our DFT code (624 atoms): 216 s on one H100.", "r²SCAN relaxation of carriers that the clean core traps, in the dipole's cell, with a search for lower electronic states, in our DFT code, 7 runs (624 atoms): 167 to 563 s each on one H100.", "HSE06 single point of carriers that the clean core traps, in the dipole's cell, with a search for lower electronic states, in our DFT code, 2 runs (624 atoms): 215 to 216 s each on one H100.", "dielectric-dependent r²SCAN hybrid single point of the defect in the dipole's cell, with a search for lower electronic states, in our DFT code (624 atoms): 309 s on one H100.", "dielectric-dependent r²SCAN hybrid single point of the host alone in the dipole's cell, with a search for lower electronic states, in our DFT code (624 atoms): 301 s on one H100.", "r²SCAN relaxation of the host alone in the perfect supercell, with a search for lower electronic states, in our DFT code (576 atoms): 61 s on one H100.", "r²SCAN relaxation of the defect in the perfect supercell, with a search for lower electronic states, in our DFT code, 5 runs (576 atoms): 89 to 184 s each on one H100.", "HSE06 single point of the defect in the perfect supercell, with a search for lower electronic states, in our DFT code, 2 runs (576 atoms): 199 to 267 s each on one H100.", "HSE06 single point of the host alone in the perfect supercell, with a search for lower electronic states, in our DFT code (576 atoms): 135 s on one H200.", "dielectric-dependent r²SCAN hybrid single point of the defect in the perfect supercell, with a search for lower electronic states, in our DFT code (576 atoms): 266 s on one H100.", "dielectric-dependent r²SCAN hybrid single point of the host alone in the perfect supercell, with a search for lower electronic states, in our DFT code (576 atoms): 201 s on one H200."]}